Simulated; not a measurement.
{"formula": "RbKPbO3", "space_group": "C2/c", "property": "Bader charges", "method": {"name": "r²SCAN, with Bader's analysis of the density", "program": "our DFT code", "known_error": "In our tests on over 100 crystals, our DFT code's and VASP's mean charges of an element differed by 0.01 e in the median, and by about 0.3 e at most, in perchlorates, where our DFT code's match a calculation with all the electrons."}, "notes": ["A Bader charge is not an oxidation state: in a salt it's usually smaller, and in an alloy it also counts how the atoms share the space.", "Our own script averages the atoms' charges, and gives any maximum of the density on a bond between two like atoms of a non-metal or metalloid to those atoms.", "The values leave out spin–orbit coupling.", "The remaining notes are on the crystal's structure and ground state.", "The gap in r²SCAN is typically 20 to 30% too narrow, by our tests."], "values": {"mean_charges_e": {"Rb": 0.85, "K": 0.83, "Pb": 1.92, "O": -1.2}, "mean_basin_volumes_Å3": {"Rb": 27.5, "K": 19.5, "Pb": 17.5, "O": 18.0}}, "structure": {"cell": {"a": 6.385, "b": 12.676, "c": 5.994, "beta": 102.37}, "sites": [["Rb", "4e", 0, 0.2499, 0.25], ["K", "4e", 0, 0.5838, 0.25], ["Pb", "4e", 0, 0.9433, 0.25], ["O", "4e", 0, 0.7829, 0.25], ["O", "8f", 0.2061, 0.0421, 0.4908]], "relaxed_in": "r²SCAN", "starting_structure": "a calculated one from the Alexandria database"}, "ground_state": {"method": "r²SCAN", "program": "our DFT code", "energy_above_hull_meV_per_atom": 10, "magnetic_order": "none"}, "run_times": {"this_property": ["Our DFT code, r²SCAN single point with Bader charges (12 atoms, 192 k-points): 14 s on 4 vCPUs (AMD EPYC)."]}}